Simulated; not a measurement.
{"series": "Hf(CH3O)(MeCp)2(CH2)* → Hf(CH3O)(MeCp)2* + CH2* (MeCp is methylcyclopentadienyl, C6H7), on the clean faces of conductors", "what_changes": "the face", "about": "These values are gathered from the members' own records, and the series may have further members that aren't given here. A pair of members is compared in the methods that have both. The methods disagree on it if two put it in opposite orders, each by more than any stated margin, and it's otherwise too close to tell if one is within that margin. Signs are counted likewise. A percentage is null where the mean size is within the margin. Agreement between methods doesn't show that they're right.", "quantities": [{"quantity": "the reaction's energy, in eV", "methods_and_checks": ["Plane-wave PAW DFT. rev-vdW-DF2 made the structures and vibrations, from starts that learned potentials proposed, and r²SCAN+rVV10, optB88-vdW and RPBE are single points on those structures. optB88-vdW is close kin to rev-vdW-DF2, so their agreement shows little, and RPBE has no dispersion, so it binds large fragments too weakly. A star marks what is adsorbed. Each fragment is alone in its cell on a clean face, where a film that grows is crowded and rough. Energies are electronic, with no zero-point energy unless they say so. Against 9 binding energies of H, O and small molecules on Ru, Rh and Ir, derived from measurements, the mean absolute error was 0.33 eV (29% of the mean size) in rev-vdW-DF2, 0.49 (43%) in r²SCAN+rVV10, 0.33 (29%) in optB88-vdW and 0.29 (25%) in RPBE. In rev-vdW-DF2, all of them were too strong. RPBE's error is mostly that of NH₃ and two alkanes, which it binds too weakly or not at all. In rev-vdW-DF2, 7 differences between them of over 0.2 eV (0.61 on average) were 25% off, and 100% had the right sign. So rev-vdW-DF2 missed our pass mark (0.2 eV and 25%, with differences under 50% off and 85% right in sign). Trends between faces are barely tested. No measured case had a halogen, a precursor or a large ligand, or was on Mo or a compound. In all 26 whole reactions that were checked against tabulated enthalpies (of metal halides, carbonyls and RuO₄), all four methods put the way from the gaseous precursor to the film too far uphill, by a mean 1.6 to 1.9 eV a molecule (47% to 57% of the mean size). Their spread doesn't show this error, and how it's shared among the steps is unknown."], "members": [{"member": "HfN(100)", "r²SCAN+rVV10": 0.35, "optB88-vdW": 0.51, "RPBE": 0.73}, {"member": "HfSi(210)", "rev-vdW-DF2": -0.08, "r²SCAN+rVV10": -0.08, "optB88-vdW": -0.07, "RPBE": -0.06}]}, {"quantity": "the barrier, as the rise from the reactants to the highest of them, the top and the products, in eV", "methods_and_checks": ["Plane-wave PAW DFT. rev-vdW-DF2 made the structures and vibrations, from starts that learned potentials proposed, and r²SCAN+rVV10, optB88-vdW and RPBE are single points on those structures. optB88-vdW is close kin to rev-vdW-DF2, so their agreement shows little, and RPBE has no dispersion, so it binds large fragments too weakly. A star marks what is adsorbed. Each fragment is alone in its cell on a clean face, where a film that grows is crowded and rough. Energies are electronic, with no zero-point energy unless they say so. Against 15 barriers of small molecules on Ru, Rh, Ir and NiAl, derived from measurements (three are those of functionals that match molecular beams, one of them RPBE), the mean absolute error was 0.41 eV (46% of the mean size) in rev-vdW-DF2, 0.50 (55%) in r²SCAN+rVV10, 0.35 (39%) in optB88-vdW and 0.16 (18%) in RPBE. On average rev-vdW-DF2 put the 7 from the gas 0.56 eV (77%) too low, the 5 splittings on the surface 0.29 eV (31%) too low and the 3 recombinations 0.28 eV (22%) too high. In rev-vdW-DF2, 29 differences between them of over 0.2 eV (0.87 on average) were 58% off, and 86% had the right sign. So rev-vdW-DF2 missed our pass mark (0.2 eV and 25%, with differences under 50% off and 85% right in sign). RPBE met it. Trends between faces are barely tested. No measured case had a halogen, a precursor or a large ligand, or was on Mo or a silicide. In all 26 whole reactions that were checked against tabulated enthalpies (of metal halides, carbonyls and RuO₄), all four methods put the way from the gaseous precursor to the film too far uphill, by a mean 1.6 to 1.9 eV a molecule (47% to 57% of the mean size). Their spread doesn't show this error, and how it's shared among the steps is unknown."], "members": [{"member": "HfN(100)", "note": "On the lowest proposed path DFT couldn't converge this step's saddle, so the barrier is only an estimate, which may be too high or too low.", "r²SCAN+rVV10": 1.37, "optB88-vdW": 1.35, "RPBE": 1.33}, {"member": "HfSi(210)", "rev-vdW-DF2": 1.13, "r²SCAN+rVV10": 1.24, "optB88-vdW": 1.16, "RPBE": 1.1}]}]}